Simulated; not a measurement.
{"formula": "HfNH", "space_group": "F-43m", "property": "effective masses", "method": {"name": "r²SCAN without spin–orbit coupling or phonons, as the bare bands' conductivity masses, averaged over each edge's carriers at 300 K", "program": "The DFT code and BoltzTraP2 26.3.1", "known_error": "In our tests against HSE06 with spin–orbit coupling, r²SCAN's mean masses were 8% off for the electrons of 12 semiconductors and 13% off for the holes of nine, which were mostly too light."}, "notes": ["The distance to the next band is the least at one k-point, among the states within 0.1 eV of the edge.", "Coordinates of k are in the reciprocal axes of the conventional cell.", "The remaining notes are on the crystal's structure and ground state.", "The gap in r²SCAN is typically 20 to 30% too narrow, by our tests."], "structure": {"cell": {"a": 4.956}, "sites": [["Hf", "4a", 0, 0, 0], ["N", "4c", 0.25, 0.25, 0.25], ["H", "4d", 0.75, 0.75, 0.75]], "relaxed_in": "r²SCAN", "starting_structure": "a calculated one from the Open Quantum Materials Database"}, "values": {"electron_mass_mₑ": 0.49, "electron_density_of_states_mass_mₑ": 2.5, "effective_density_of_conduction_states_at_300_K_per_cm3": 9.7e+19, "conduction_bottom_at": "near k = (0.38, 0, 0)", "distance_to_the_next_conduction_band_eV": 1.59, "hole_mass_mₑ": 0.83, "hole_density_of_states_mass_mₑ": 4.3, "effective_density_of_valence_states_at_300_K_per_cm3": 2.2e+20, "valence_top_at": "near k = (0.34, 0.34, 0.34)", "distance_to_the_next_valence_band_eV": "over 3"}, "ground_state": {"method": "r²SCAN", "program": "dft", "energy_above_hull_meV_per_atom": 0, "magnetic_order": "none"}, "notes_on_the_results": {"notes": ["Holes, whose edge lies at a point near k = (0.34, 0.34, 0.34): 0.83 mₑ in all directions. Their density-of-states mass, with all bands and valleys, is 4.27 mₑ. At the edge's own wavevector, the next band lies 3.43 eV lower. Among the states within 0.1 eV of the edge, that vertical distance falls to about 3.24 eV."]}, "run_times": {"this_property": ["r²SCAN single point with band energies, 7 runs (3 atoms, 7×7×7 k-mesh): from 3 s (bands at 2 k-points) to 7 s (bands at 242 k-points) on 4 vCPUs (AMD EPYC), summing to 36 s.", "BoltzTraP2, band interpolation and Boltzmann transport (3 atoms, 2 bands, 779 irreducible k-points): 74 s on 4 vCPUs (Intel Xeon).", "Together these used 7.3 vCPU-minutes."]}}